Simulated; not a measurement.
{"formula": "MnGeO", "space_group": "Imm2", "property": "lattice thermal conductivity", "of": {"temperature_K": 600}, "method": {"name": "the phonons' Boltzmann equation with three-phonon, four-phonon and isotope scattering but none by electrons or spins, and wave-like tunnelling between branches, on forces from r²SCAN", "program": "The DFT code, phono3py 4.13 and FourPhonon 1.3, with our own scripts for the force constants", "known_error": "In our tests near 300 K, some in PBEsol, crystals that were too anharmonic for this method or had imaginary modes came out at 0.3 to 4 times the measured value."}, "notes": ["The crystal is taken as perfectly ordered, and any mixing of its elements on one kind of site, as in a solid solution, would usually lower the conductivity, and greatly if their masses differ widely.", "An element's sites are numbered in the order in which the structure lists them.", "The supercells' electrons are smeared by 0.2 eV, which weakens any anomaly that comes from the Fermi surface.", "Wavevectors q are in the reciprocal axes of the conventional cell.", "The remaining notes are on the crystal's structure and ground state.", "Without a U, r²SCAN can turn an insulating oxide or halide with moments into a metal.", "r²SCAN can give a metal moments that are too large, or that the real one lacks, and can choose the wrong order.", "r²SCAN's large moments on Mn made several metals' volumes over 5% too large in our tests."], "caution": "Some of these results are doubtful; see the notes after them.", "values": {"conductivity_W_per_m_K": null}, "structure": {"cell": {"a": 3.402, "b": 4.097, "c": 12.266}, "sites": [["Mn", "2a", 0, 0, 0], ["Mn", "2a", 0, 0, 0.3804], ["Ge", "2b", 0, 0.5, 0.1645], ["Ge", "2b", 0, 0.5, 0.6997], ["O", "2b", 0, 0.5, 0.0008], ["O", "2b", 0, 0.5, 0.4076]], "relaxed_in": "r²SCAN", "starting_structure": "a calculated one from the Alexandria database"}, "ground_state": {"method": "r²SCAN", "program": "dft", "energy_above_hull_meV_per_atom": 281, "magnetic_order": "antiferromagnetic"}, "notes_on_the_results": {"notes": ["The conductivity isn't settled, since in displacements as large as thermal motion's at 600 K the cubic forces are 36.3% of the harmonic ones, and we trust force constants of the lattice at rest only up to 30%. The fitted force constants give no imaginary phonon.", "Its phonons' widths are on average 13.5% of their frequencies, where we trust this perturbation theory only up to 8%. The solution itself came to 1.40 W/(m K), as a mean over directions. That and the figures below may be far off, and count as no values. In our tests, crystals that were too anharmonic mostly came out at 0.4 to 0.9 times their measured conductivities, but CuI at 4 times. The force constants were fitted to the forces in 118 randomly displaced supercells, without the long-range forces of Born charges, which need a gap.", "By direction, the solution came to 1.16 W/(m K) along a, 2.37 along b and 0.65 along c.", "The forces are those of the antiferromagnetic state that was calculated, at 0 K. Its spins then have less symmetry than the crystal, so the fit averages the force constants over their domains, and misses the harmonic forces by 5.9%. Heat that the spins carry is left out, and so is their scattering of phonons. That scattering would lower the lattice's part, above all where the spins are disordered. In r²SCAN the crystal has no gap, or one of under 0.1 eV. Heat that electrons carry, which is most of a good metal's, is left out, and so is their scattering of phonons. In our test, InAs, InSb and black phosphorus, whose calculated gaps are under 0.1 eV, came within 13% of their measured conductivities. Cu, TiC and θ-TaN came within 15% of the lattice's part in published calculations that have that scattering, but W was 4 times as high. Al was about 2 to 3.5 times as high as published even without it. TiN, HfN, TaC and NbC, which were checked for their high values, were 4 to 9 times as high as published lattice parts.", "The heat capacity is 2.83 MJ/(m³ K). In displacements as large as classical thermal motion's, the cubic forces are 36% of the harmonic ones. The strongest bonds set that figure, which says little of a loosely held atom. Over all the modes, most of which carry little heat, the phonons' widths are on average 13.5% of their frequencies. Four-phonon collisions make 19% of the scattering of those that carry the heat.", "Half of the heat is carried by phonons below 63 cm⁻¹, and nine tenths below 229, in a spectrum that reaches 507. Half is carried by free paths of over 2.4 nm, in modes that hold 2.7% of the heat capacity. Half is carried by phonons that are faster than 2.4 km/s, and half by those that live longer than 1.0 ps. These medians follow whichever modes still carry the heat, so more scattering can raise them. Those figures are of the mean over directions. In the worst one, half of the heat is carried by modes that hold 0.10% of the heat capacity, and the carriers' velocities have a median component that way of 1.9 km/s, and their lifetimes a median of 5.2 ps. In the best, those are 4.1%, 2.2 km/s and 0.75 ps.", "By frequency, in steps of 50 cm⁻¹ from zero, the shares of the heat are 35, 37, 10, 3, 7, 2, 1 and 2%, with 3% above 400. By branch, counted from the lowest at each wavevector, the first 6 carry 22, 26, 19, 7, 4 and 2%, and the other 12 together 19%.", "These are the 8 modes with the largest shares of the heat on this mesh of 1,950 wavevectors, each with its number of equivalent wavevectors, its frequency, speed and lifetime, and their joint share: branch 2 at q = (0, 0, 1/5), ×2, 14 cm⁻¹, 2.5 km/s, 73 ps, 3.6%; branch 3 at q = (1/15, 0, 0), ×2, 31 cm⁻¹, 4.6 km/s, 10 ps, 2.2%; branch 3 at q = (0, 1/13, 1/5), ×4, 43 cm⁻¹, 5.1 km/s, 5.2 ps, 2.1%; branch 1 at q = (0, 1/13, 0), ×2, 16 cm⁻¹, 2.7 km/s, 26 ps, 1.9%; branch 3 at q = (1/15, 1/13, 1/5), ×8, 56 cm⁻¹, 5.1 km/s, 2.3 ps, 1.7%; branch 3 at q = (0, 1/13, 0), ×2, 38 cm⁻¹, 5.6 km/s, 5.1 ps, 1.5%; branch 3 at q = (1/15, 1/13, 0), ×4, 54 cm⁻¹, 5.6 km/s, 2.8 ps, 1.5%; branch 3 at q = (0, 0, 1/5), ×2, 21 cm⁻¹, 3.8 km/s, 10 ps, 1.1%. The modes nearest Γ also stand for the longer waves that the mesh misses, so their shares, and those of the lowest frequencies, depend on the mesh. The four-phonon rates are sampled at random, so the lifetime and share of a mode that is scattered mostly that way can be far off.", "It would be 19% higher without four-phonon scattering, the same with one isotope of each element, and 1% lower by relaxation times, which treat every collision as resisting the flow. Tunnelling between modes gives 28% of it, or 0.39 W/(m K), which is left out of the shares of the heat above. Our own correction for the longest sound waves, which phono3py's mesh samples poorly, gives 6% of the conductivity. In grains of 100 nm, whose walls scatter every phonon, it is 1.30 W/(m K), or 93% as much. That includes 0.39 W/(m K) of tunnelling, which was calculated again with the walls' scattering added to the modes' widths. Of the heat in those grains, tunnelling aside, half is carried below 69 cm⁻¹ and nine tenths below 236, and the lowest three branches carry 64%. With tunnelling, the conductivity within such a grain is 1.10 W/(m K) along a, 2.27 along b and 0.54 along c. Tunnelling isn't calculated again for the mean values without four-phonon scattering and with one isotope of each element, but is held at 0.39 W/(m K).", "By the fitted force constants, the lowest optical mode at Γ is 68 cm⁻¹, moving the atoms mostly along a, with 52% of its kinetic energy on Ge (43% on Ge1) and 42% on Mn (25% on Mn1 and 18% on Mn2); and the lowest mode of the waves that double the cell, at the zone-boundary point q = (0, 0, 1), is 35 cm⁻¹, moving the atoms mostly along a, with 48% of its kinetic energy on Ge (26% on Ge1 and 22% on Ge2) and 45% on Mn (24% on Mn1 and 21% on Mn2). Under 40 cm⁻¹ the fit can be off by tens of cm⁻¹, and can hide a weak instability. A mode can be low because its atoms are heavy, so these shares needn't show which atom is held most loosely.", "At 600 K its phonons are strongly damped. Heat then also shifts their frequencies, which is left out, and can change the value by a third or more.", "A separate calculation of its harmonic spectrum, by frozen waves, found no imaginary mode at its own wavevectors.", "The remaining notes are on the crystal's structure and ground state.", "In its magnetic order, a distortion strains the crystal by up to 1.0% and shifts atoms by up to 0.06 Å, which is averaged out in the structure that is given."]}, "run_times": {"this_property": ["Drawing of randomly displaced supercells: 1 s on 4 vCPUs (AMD EPYC).", "r²SCAN single point, 122 runs (spin-polarised): from 25 s (36 atoms, 32 k-points) to 2.0 min (60 atoms, 50 k-points) on 16 vCPUs (AMD EPYC), summing to 2.0 h.", "phono3py and FourPhonon, phonon Boltzmann transport with three-phonon scattering and randomly sampled four-phonon processes, after a fit of force constants to given forces (6 atoms, 1,950 three-phonon q-points): 3.9 min on 16 vCPUs (AMD EPYC).", "Together these used 33 vCPU-hours."]}}